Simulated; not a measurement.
{"material": "amorphous Al₃₇In₃₆Zn₂₇ oxide", "family": "amorphous oxide semiconductors", "design": {"base": "In", "second": "Zn", "second_percent": 27, "third": "Al", "third_percent": 37, "fourth": null, "fourth_percent": 0}, "nominal_atomic_percent": {"Al": 15.64, "In": 15.22, "O": 57.72, "Zn": 11.42}, "method": "The learned potential PET-MAD-S 1.6 cooled 6 melts of about 98 atoms (starting temperature 3200 to 3500 K) at 70 to 78 K/ps, with its pressure corrected to DFT's, to 45% of their starting temperature, and then to 300 K in a few ps. r²SCAN+rVV10 then relaxed each glass's atoms and volume at 0 K. Springs kept the hot anions from pairing. So fast a quench leaves more disorder than a real glass has, and the composition may really crystallise or unmix. VASP then calculated the cells in r²SCAN+rVV10 at one k-point, without spin. A cell counts as relaxed if no force is over 0.15 eV/Å. A learned potential proposes how the ions follow a strain or a field, and directions in which it slides are pinned. That can leave one cell's modulus a fifth too high. The moduli are Voigt's averages, an upper bound. Neighbours are counted within 1.32 times the cation's usual distance to its three nearest anions, and their means are over the cations. The mean bond length averages each kind of bond's median. The formation energy is from the elements' crystals and molecules, whose runs had their own cutoff and k-meshes, with no correction. The electrons' responses are plain r²SCAN's. The spectrum is of independent electrons on a finer mesh, with the empty bands raised by HSE06's shift. Tauc's line is fitted where α is 30,000 to 200,000 per cm, and no gap is given where it ends well below the cells' lowest transitions. The index is at 633 nm, from ε∞ in a finite field, with that spectrum's dispersion.", "check_against_measurements": {"summary": "Against measurements on dense films and bulk glasses of oxides and oxynitrides, this method's mean error, and its root-mean-square error in a change, were: density 1% low and 5% (45 cases); Young's modulus 18% low and 21% (29 cases); index 1% high and 3% (34 cases); dielectric constant κ 3% low and 37% (76 cases); Tauc gap 13% low and 23% (31 cases, and 1 with no value). Over amorphous materials of all sorts, they were 1% high and 2% for 50 bond lengths, and 1% high and 13% for 53 coordination numbers. No formation energy or thermal conductivity was compared.", "properties": {"density": {"bar": "met", "least_change_taken_as_resolved": "12%"}, "Young's modulus": {"bar": "missed, with an error in a change of 21% (23% among films), against a bar of 11% and 64% for predicting no change", "least_change_taken_as_resolved": "26%"}, "refractive index": {"bar": "missed, with an error in a change of 4.1% among films, against a bar of 3.5% and 19% for predicting no change", "least_change_taken_as_resolved": "7%"}, "dielectric constant κ": {"bar": "missed, with an error in a change of 37% (45% among films), against a bar of 15% and 90% for predicting no change", "least_change_taken_as_resolved": "57%"}, "mean bond length": {"bar": "missed, with an error in a change of 2.7% among films, against a bar of 2% and 22% for predicting no change", "least_change_taken_as_resolved": "4%"}, "mean coordination number": {"bar": "missed, with an error in a change of 13% (15% among films), against a bar of 10% and 69% for predicting no change", "least_change_taken_as_resolved": "17%"}}}, "density_g_per_cm3": {"mean": 5.197, "standard_error": 0.054, "cells": 6}, "youngs_modulus_gpa": {"mean": 107.421, "standard_error": 3.792, "cells": 6}, "refractive_index": {"mean": 1.909, "standard_error": 0.008, "cells": 4}, "static_dielectric_constant": {"mean": 12.189, "standard_error": 0.208, "cells": 4}, "mean_coordination": {"mean": 4.727, "standard_error": 0.035, "cells": 6}, "mean_bond_length_angstrom": {"mean": 1.988, "standard_error": 0.004, "cells": 6}, "formation_energy_ev_per_atom": {"mean": -2.269, "standard_error": 0.01, "cells": 6}, "reuss_lower_bound_on_youngs_modulus_gpa": 94.139, "neighbours": {"Al": {"O": {"number": 4.315, "median_distance_angstrom": 1.784}}, "In": {"O": {"number": 5.433, "median_distance_angstrom": 2.147}}, "O": {"Al": {"number": 1.168, "median_distance_angstrom": 1.784}, "In": {"number": 1.438, "median_distance_angstrom": 2.147}, "Zn": {"number": 0.856, "median_distance_angstrom": 2.0}}, "Zn": {"O": {"number": 4.343, "median_distance_angstrom": 2.0}}}, "notes_on_the_results": {"remarks": ["HSE06's highest filled and lowest empty levels at Γ, which may be a defect's, lie 2.57, 2.91, 2.77, 2.78 eV apart in the cells. It puts the six levels on each side of the gap 1.19 eV further apart, on average, than r²SCAN does.", "No Tauc gap is given, since the fitted line ends below the cells' lowest transitions.", "The cells' own indices are 1.929, 1.911, 1.907, 1.889, and those cells' mean density is 5.149 g/cm³."]}, "run_times": ["melt and quench on the learned potential PET-MAD-S 1.6 (with VASP's single points, to correct its pressure), 6 runs (97 to 102 atoms): 2,310 to 3,654 s each on 16 vCPUs (AMD EPYC).", "r²SCAN+rVV10 relaxation in VASP, 6 runs (97 to 102 atoms): 656 to 2,812 s each on 16 vCPUs (AMD EPYC).", "r²SCAN response to a field in VASP, 4 runs (97 atoms): 1,846 to 2,974 s each on 16 vCPUs (AMD EPYC).", "r²SCAN+rVV10 force constants in VASP, 4 runs (97 atoms): 1,176 to 1,329 s each on 16 vCPUs (AMD EPYC, Intel Xeon).", "r²SCAN+rVV10 elastic constants in VASP, 6 runs (97 to 102 atoms): 2,099 to 5,321 s each on 16 vCPUs (AMD EPYC, Intel Xeon).", "HSE06 levels in VASP, 4 runs (97 atoms): 213 to 468 s each on 16 vCPUs (AMD EPYC).", "r²SCAN optical spectrum in VASP, 4 runs (97 atoms): 892 to 2,431 s each on 16 vCPUs (AMD EPYC, Intel Xeon)."]}